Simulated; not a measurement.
{"formula": "Zr7Co2Rh2", "space_group": "Imm2", "property": "plasma frequency and Fermi velocity", "method": {"name": "r²SCAN", "program": "The DFT code and BoltzTraP2 26.3.1", "known_error": "In our tests on 28 metals, its plasma frequencies missed the measured ones by 13% in the median and were mostly too high, most of all in the magnets Fe and FeSn, at 1.7 and 2.6 times the measured."}, "notes": ["BoltzTraP2 interpolated the bands from 2784 irreducible k-points. The sums over the Fermi surface are at 300 K, without spin–orbit coupling. The plasma frequency is Drude's, unscreened. All electrons are taken to have one mean free path λ, which isn't calculated. Correlations that make electrons heavier are left out.", "These are the figures of the magnetic order that is given, and can change much with that order.", "The remaining notes are on the crystal's structure and ground state.", "r²SCAN puts the magnetic metals Cr, Fe and Co too low in energy beside many of their compounds, so one that has been made can seem unstable, most of all where that element is among its competing phases.", "r²SCAN can give a metal moments that are too large, or that the real one lacks, and can choose the wrong order."], "caution": "The crystal's structure or ground state is in some doubt; see the notes after the results.", "values": {"plasma_frequency_eV": 1.45, "rms_fermi_velocity_1e5_m_per_s": 1.43, "resistivity_times_mean_free_path_1e-16_ohm_m2": 37.3, "lowest_plasma_frequency_eV": 1.03, "highest_plasma_frequency_eV": 1.98, "resistivity_times_mean_free_path_along_best_axis_1e-16_ohm_m2": 21.9, "resistivity_times_mean_free_path_along_worst_axis_1e-16_ohm_m2": 66.8}, "structure": {"cell": {"a": 3.204, "b": 14.227, "c": 9.18}, "sites": [["Zr", "2a", 0, 0, 0], ["Zr", "4d", 0, 0.1181, 0.4624], ["Zr", "4d", 0, 0.3286, 0.6585], ["Zr", "4d", 0, 0.3491, 0.2878], ["Co", "4d", 0, 0.241, 0.9708], ["Rh", "2a", 0, 0, 0.7046], ["Rh", "2b", 0, 0.5, 0.7759]], "relaxed_in": "r²SCAN", "starting_structure": "a calculated one from the Alexandria database"}, "ground_state": {"method": "r²SCAN", "program": "dft", "energy_above_hull_meV_per_atom": 113, "magnetic_order": "antiferromagnetic", "kind_of_order_is_decided_in_this_method": false}, "notes_on_the_results": {"notes": ["The plasma frequency is 1.98 eV along a, 1.17 along b and 1.03 along c, with a root mean square of 1.45. On their own k-mesh, these sums have 0.76 states per eV and atom at the Fermi level.", "The resistivity times λ is 21.9 × 10⁻¹⁶ Ω m² along a, 50.3 along b and 66.8 along c, with a harmonic mean of 37.3.", "The remaining notes are on the crystal's structure and ground state.", "Started from a learned potential's guess instead, DFT relaxes the crystal into another form, with space group Imm2 and 19.26 Å³ per atom, which is 20 meV per atom lower, and which the energy above the hull doesn't count.", "The magnetic order is undecided, since the lowest states are too close to rank with confidence.", "In its magnetic order, a distortion shifts atoms by up to 0.04 Å, which is averaged out in the structure that is given."]}, "run_times": {"this_property": ["r²SCAN single point with band energies, 26 runs (22 atoms, 320 k-points, spin-polarised): from 2.6 min (bands at 198 k-points) to 11 min (bands at 279 k-points) on 16 vCPUs, summing to 2.7 h.", "BoltzTraP2, band interpolation and Boltzmann transport, 5 runs (22 atoms, 28 bands): from 4 s (57 irreducible k-points) to 42 s (2,784 irreducible k-points) on 4 vCPUs (Intel Xeon), summing to 64 s.", "Together these used 43 vCPU-hours."]}}